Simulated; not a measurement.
{"formula": "Rb2AgVS4", "space_group": "Fddd", "property": "an insulator's gap by self-consistent GW, with excitons in the screening", "method": {"name": "QSGW with the vertex, starting from the crystal as relaxed in r²SCAN+rVV10", "program": "VASP 6.6.1; our DFT code", "as_run": ["QSGW with the vertex, by VASP on top of our DFT code's G₀W₀, on the structure that r²SCAN+rVV10 relaxed in our DFT code, without spin–orbit coupling or phonons. Starting from HSE06, the levels and orbitals are iterated in both G and the screening, first plainly and then with the attraction between electrons and holes in the screening."], "in_general": "Quasiparticle self-consistent GW, with a vertex that adds the attraction between electrons and holes to its screening, and so removes most of plain QSGW's excess. A like method missed measured gaps by 0.3 eV on average over 101 crystals (Großmann and colleagues, 2025). Spin–orbit coupling and phonons, which both narrow gaps, are left out. Our DFT code calculates the first step and VASP the further cycles. Our own scripts extrapolate the first step in plane waves and k-points, add the cycles' change, corrected for their coarse mesh, and interpolate onto denser bands.", "caveats": ["The vertex's step is from 3 k-points, with 58 filled bands and 57 empty ones. The numerical error is about ±0.33 eV, its largest part from the vertex's bands and cycles."]}, "notes": ["QSGW with the vertex, by VASP on top of our DFT code's G₀W₀, on the structure that r²SCAN+rVV10 relaxed in our DFT code, without spin–orbit coupling or phonons. Starting from HSE06, the levels and orbitals are iterated in both G and the screening, first plainly and then with the attraction between electrons and holes in the screening.", "The attraction between electrons and holes makes the electrons screen more strongly, and that is what narrows the gap."], "structure": {"origin_choice": 2, "cell": {"a": 5.784, "b": 13.261, "c": 22.892}, "sites": [["Rb", "16g", 0.125, 0.125, 0.4439], ["Ag", "8a", 0.125, 0.125, 0.125], ["V", "8b", 0.125, 0.125, 0.625], ["S", "32h", 0.0796, 0.2773, 0.9309]], "relaxed_in": "r²SCAN+rVV10", "starting_structure": "a measured one from the Crystallography Open Database"}, "values": {"band_gap_by_QSGW_with_the_vertex_in_eV": null, "least_direct_gap_by_QSGW_with_the_vertex_in_eV": null}, "notes_on_the_results": {"notes": ["Band gap by QSGW with the vertex: not settled. It is roughly 2.6 eV, but the error is too large to count it.", "Between the two edge states HSE06 gives a gap of 2.36 eV, one step of GW from it gives 2.93, QSGW gives 2.98 and QSGW with the vertex gives 2.64."]}, "run_times": {"this_calculation": ["Our DFT code, G₀W₀@HSE06 quasiparticle energies with their ground state, 2 runs (16 atoms, 1,071 bands, 100 eV screening cutoff): 41 s (9 k-points) and 81 s (15 k-points) on 16 vCPUs.", "Our DFT code, G₀W₀@r²SCAN quasiparticle energies with their ground state, 2 runs (16 atoms, 3 k-points): 23 s (1,071 bands, 100 eV screening cutoff) and 43 s (1,146 bands, 105 eV screening cutoff) on 4 vCPUs (AMD EPYC).", "Our DFT code, G₀W₀@r²SCAN quasiparticle energies with their ground state (16 atoms, 3 k-points, 2,187 bands, 165 eV screening cutoff): 44 s on 16 vCPUs (Intel Xeon).", "Our DFT code, G₀W₀@r²SCAN quasiparticle energies with their ground state (16 atoms, 3 k-points, 4,253 bands, 260 eV screening cutoff): 84 s on 60 vCPUs (AMD EPYC).", "Our DFT code, r²SCAN+rVV10 single point with band energies (16 atoms, 20 k-points, bands at 5 k-points): 13 s on 4 vCPUs (AMD EPYC)."]}}